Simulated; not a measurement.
{"formula": "YSc2MgPd4", "space_group": "R-3m", "property": "Bader charges", "method": {"name": "r²SCAN, with Bader's analysis of the density", "program": "our DFT code", "known_error": "In our tests on over 100 crystals, our DFT code's and VASP's mean charges of an element differed by 0.01 e in the median, and by about 0.3 e at most, in perchlorates, where our DFT code's match a calculation with all the electrons."}, "notes": ["A Bader charge is not an oxidation state: in a salt it's usually smaller, and in an alloy it also counts how the atoms share the space.", "Our own script averages the atoms' charges, and gives any maximum of the density on a bond between two like atoms of a non-metal or metalloid to those atoms.", "Electrons between the atoms, as in an electride, count as an atom's unless the density has a maximum there."], "values": {"mean_charges_e": {"Y": 1.67, "Sc": 1.59, "Mg": 1.56, "Pd": -1.6}, "mean_basin_volumes_Å3": {"Y": 14.4, "Sc": 11.2, "Mg": 5.9, "Pd": 26.0}}, "structure": {"cell": {"a": 4.682, "c": 23.155}, "sites": [["Y", "3a", 0, 0, 0], ["Sc", "6c", 0, 0, 0.2436], ["Mg", "3b", 0, 0, 0.5], ["Pd", "6c", 0, 0, 0.1249], ["Pd", "6c", 0, 0, 0.3803]], "relaxed_in": "r²SCAN", "starting_structure": "a calculated one from the Alexandria database"}, "ground_state": {"method": "r²SCAN", "program": "our DFT code", "energy_above_hull_meV_per_atom": 37, "magnetic_order": "none"}, "run_times": {"this_property": ["Our DFT code, r²SCAN single point with Bader charges (8 atoms, 784 k-points): 29 s on 4 vCPUs (Intel Xeon)."]}}